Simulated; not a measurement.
{"formula": "RbPbSbBr6", "space_group": "P312", "property": "spin–orbit splittings at the band edges", "method": {"name": "r²SCAN with spin–orbit coupling", "program": "dft", "known_error": "In our tests on 11 semiconductors with no atom heavier than tellurium, r²SCAN's split-off energies were typically 5% under the measured ones (in Carrier and Wei, arXiv:cond-mat/0403409), while its gaps are usually too narrow, and its spin splittings have had only one test against measurement (Sakano et al., arXiv:1205.3005)."}, "notes": ["The bands, and so the gap, were made self-consistent with spin–orbit coupling, with no atom moved.", "Coordinates of k are in the reciprocal axes of the conventional cell.", "The remaining notes are on the crystal's structure and ground state.", "Without spin–orbit coupling, the gap in r²SCAN+rVV10 of a halide of Tl or Pb is typically about 10% too narrow.", "With spin–orbit coupling a gap in r²SCAN+rVV10 is usually too narrow, so it needn't be nearer the real one than the gap without."], "caution": "Some of these results are doubtful; see the notes after them.", "structure": {"cell": {"a": 7.559, "c": 7.058}, "sites": [["Rb", "1a", 0, 0, 0], ["Pb", "1d", "1/3", "2/3", 0.5], ["Sb", "1f", "2/3", "1/3", 0.5], ["Br", "6l", 0.3839, 0.0208, 0.2609]], "relaxed_in": "r²SCAN+rVV10", "starting_structure": "a calculated one from the Alexandria database"}, "values": {"r²SCAN_gap_without_the_coupling_eV": 2.98, "r²SCAN_gap_with_the_coupling_eV": 2.64, "valence_top_at": "near k = (0.04, 0.04, 0.5)", "conduction_bottom_at": "A", "valence_spin_splitting_meV": 12, "valence_spin_splitting_coefficient_α_eV_Å": 0.09, "conduction_spin_splitting_meV": 0, "conduction_spin_splitting_coefficient_α_eV_Å": 0.07}, "ground_state": {"method": "r²SCAN+rVV10", "program": "dft", "energy_above_hull_meV_per_atom": 54, "magnetic_order": "none"}, "notes_on_the_results": {"notes": ["Without the coupling, the conduction edge at A has three levels within 458 meV. With it, the second pair of levels there lies 717 meV higher than the first, and the third 945 meV higher. The closest fit to one threefold level has a split-off energy of 721 meV. That doesn't count as a value, since levels so far apart may be unrelated, and fit by chance.", "Without the coupling, the valence edge isn't a threefold level that lies clear of the other bands, so it gets no split-off energy.", "Spins at the valence edge: the band's two branches lie 12 meV apart. The edge lies 0.069 Å⁻¹ from A, where time reversal makes them meet, and 2.0 meV higher than the band there. Near A they part by 2αk, with a linear coefficient α of 0.09 eV Å across [0 0 1] and 0.06 along it. The spins point towards the point or away from it, in a radial pattern. Their component along any one axis makes up at most 40% of their squared length, with each direction of k weighted by its splitting squared. Rashba's pattern makes up 0% of the spins' squared length, with the same weights.", "Spins at the conduction edge: the band's two branches lie within 1 meV of each other. Near A they part by 2αk, with a linear coefficient α of 0.07 eV Å along [0 0 1] and next to nothing across it. The spins keep mostly to one axis, along [0 0 1]. Their component along it makes up 100% of their squared length, with each direction of k weighted by its splitting squared. Rashba's pattern makes up 0% of the spins' squared length, with the same weights."]}, "run_times": {"this_property": ["r²SCAN single point, 2 runs (9 atoms): 15 s (150 k-points) and 16 s (36 k-points) on 4 vCPUs (Intel Xeon).", "r²SCAN single point with band energies, 2 runs (9 atoms, 36 k-points): 10 s (bands at 3 k-points) and 34 s (bands at 38 k-points) on 4 vCPUs (Intel Xeon).", "r²SCAN+SOC single point with band energies (9 atoms, 36 k-points, with a search for the band edges over many further k-points): 14 s on 16 vCPUs (AMD EPYC).", "Together these used 8.7 vCPU-minutes."]}}